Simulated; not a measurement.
{"step": "CH3CH* → CH3C* + H*", "face": "δ-Ni₂Si(100)", "about": "Part of a network of reactions for the thermal atomic layer deposition of Ni2Si on itself. The slab was cut from the crystal at rev-vdW-DF2's lattice (a = 5.016, b = 3.715, c = 7.040 Å), and is 6.9 Å thick, with its lowest 44% of atoms held and Ni outermost. In rev-vdW-DF2 it had the lowest surface energy, by only 1 to 3%, of 57 endings of 9 low-index faces that aren't polar, each in its smallest cell, at chemical potentials midway between those of the film's equilibria with its two neighbouring solids. In rev-vdW-DF2's tests of this slab with Cl, CO and an adatom, a finer k-mesh than the energies' moved an energy of adsorption by up to 0.007 eV (0.5%), a wider cell (where the site was the same) by 0.009 eV (0.7%), and more held layers by 0.07 eV (5.0%), where the percentages are of those energies' mean size. The film is taken to be this form of the crystal, though it may grow in another, or be amorphous.", "method": "Plane-wave PAW DFT in our DFT code. rev-vdW-DF2 made the structures and vibrations, from starts that learned potentials proposed, and r²SCAN+rVV10, optB88-vdW and RPBE are single points on those structures. optB88-vdW is close kin to rev-vdW-DF2, so their agreement shows little, and RPBE has no dispersion, so it binds large fragments too weakly. A star marks what is adsorbed. Each fragment is alone in its cell on a clean face, where a film that grows is crowded and rough. Energies are electronic, with no zero-point energy unless they say so. The slab is Ni48Si24, with its lowest 32 atoms held, in a cell of 1.05 nm² by 22.5 Å, with a dipole correction. Its k-mesh is 2×2 shifted for structures and 3×3 for energies, which are extrapolated from a Gaussian smearing of 0.2 eV. Each energy had a search for lower electronic states. rev-vdW-DF2's also tested for a magnet, and the other methods have spin only where it found one. Wavenumbers are with the slab held still, so by the reduced mass the stretch of a bond to one of its atoms is too low, by up to about half where that atom is much the lighter. Reactants and products are each at their lowest found, and apart, from runs that aren't among those timed here. Atoms count as bonded within 1.22 times the sum of their covalent radii plus 0.1 Å, and hollows of different stacking aren't told apart.", "search": "The learned potential PET-MAD began 18 scans and 40 guesses with the bonds half made, and refined the lowest, which it also tried at 24 other places. Another learned potential climbed from 32 copies of the lowest tops. DFT tried 3 of the lowest paths, and a lower one may exist. Moves between sites and conformers are taken to be faster than the step. One calculator jumped between all these structures, which is the likely cause of any warning on its trajectory's energy.", "known_errors": ["Against 15 barriers of small molecules on Ru, Rh, Ir and NiAl, derived from measurements (three are those of functionals that match molecular beams, one of them RPBE), the mean absolute error was 0.41 eV (46% of the mean size) in rev-vdW-DF2, 0.50 (55%) in r²SCAN+rVV10, 0.35 (39%) in optB88-vdW and 0.16 (18%) in RPBE. On average rev-vdW-DF2 put the 7 from the gas 0.56 eV (77%) too low, the 5 splittings on the surface 0.29 eV (31%) too low and the 3 recombinations 0.28 eV (22%) too high. In rev-vdW-DF2, 29 differences between them of over 0.2 eV (0.87 on average) were 58% off, and 86% had the right sign. So rev-vdW-DF2 missed our pass mark (0.2 eV and 25%, with differences under 50% off and 85% right in sign). RPBE met it. Trends between faces are barely tested. No measured case had a halogen, a precursor or a large ligand, or was on Mo or a silicide.", "A random 162 steps were searched again on PET-MAD alone, about three times as hard and from another seed. In rev-vdW-DF2 its top was over 0.1 eV lower (about 14% of a typical barrier) in 24, and that much higher in 11. Only 10 of the lower ones were converged saddles that lead to the products, and those were at most 0.5 eV lower.", "As a test of the program alone, VASP made r²SCAN+rVV10 single points on the same structures for 1099 steps of smaller fragments without spin. Its barriers differed from our DFT code's by a mean 0.004 eV (0.6% of their mean size), and by at most 0.03."], "outcome": "The top is a saddle that was converged on DFT's forces, with a negative curvature along its mode. DFT relaxations from its two sides gave the structures before and after it. Those could stop at 0.05 eV/Å, so either may be a shelf and no true minimum.", "top_above_the_reactants_eV": {"rev-vdW-DF2": 0.75, "r²SCAN+rVV10": 0.73, "optB88-vdW": 0.84, "RPBE": 0.78, "range": "0.11 eV, 14% of their mean size (0.11 eV without RPBE)"}, "reaction_energy_eV": {"rev-vdW-DF2": 0.23, "r²SCAN+rVV10": 0.05, "optB88-vdW": 0.43, "RPBE": 0.41, "range": "0.38 eV, 136% of their mean size (0.38 eV without RPBE)", "signs": "agree"}, "rates": {"about": "By transition-state theory, at kT/h over the highest in free energy of the top and the two sides, with no tunnelling, diffusion or count of equivalent paths. Where two fragments meet, a constant is per site, and is to be multiplied by both coverages. The adsorbate's atoms vibrate harmonically on a rigid slab, with imaginary modes and those under 50 cm⁻¹ raised to that, which understates the entropy of what is loosely bound.", "°C": [200, 300, 400], "forward": {"rev-vdW-DF2_zero_point_change_to_the_top_eV": -0.15, "rev-vdW-DF2_prefactor_over_the_top_at_300_°C_per_s": "8.6e+12", "log10_rate_constant_per_s": {"rev-vdW-DF2": [6.5, 7.7, 8.5], "r²SCAN+rVV10": [6.7, 7.8, 8.6], "optB88-vdW": [5.4, 6.8, 7.8], "RPBE": [6.1, 7.3, 8.2], "range": [1.3, 1.0, 0.8], "range_without_RPBE": [1.3, 1.0, 0.8]}}, "backward": {"rev-vdW-DF2_zero_point_change_to_the_top_eV": 0.01, "rev-vdW-DF2_prefactor_over_the_top_at_300_°C_per_s": "1.4e+13", "log10_rate_constant_per_s": {"rev-vdW-DF2": [7.5, 8.5, 9.3], "r²SCAN+rVV10": [5.8, 7.1, 8.1], "optB88-vdW": [8.6, 9.4, 10.0], "RPBE": [9.0, 9.8, 10.3], "range": [3.2, 2.7, 2.2], "range_without_RPBE": [2.8, 2.3, 1.9]}}}, "in_rev-vdW-DF2": {"apart": {"CH3CH*": "C to 1 Ni and 1 Si", "CH3C*": "C to 3 Ni and 1 Si; C to 1 Ni", "H*": "H to 2 Ni"}, "along_the_path": {"before": {"eV_against_the_top_on_the_structures_mesh": -0.4, "parting_C1–H2_Å": 1.17, "bonded": "C to 2 Ni and 1 Si; H to 1 Ni"}, "top": {"eV_against_the_top_on_the_structures_mesh": 0.0, "parting_C1–H2_Å": 1.77, "bonded": "C to 2 Ni and 1 Si; H to 1 Ni"}, "after": {"eV_against_the_top_on_the_structures_mesh": -0.08, "parting_C1–H2_Å": 2.42, "bonded": "C to 2 Ni and 1 Si; H to 1 Ni"}}, "at_the_top": {"bonds_to_the_slab_Å": {"C1–Si(s)": [1.89], "C1–Ni(s)": [1.89, 1.97], "H2–Ni(s)": [1.49]}, "own_bonds_Å": {"C1–C3": 1.5, "C3–H4": 1.1, "C3–H5": 1.1, "C3–H6": 1.1}, "bader_charge_e": -0.86, "bader_charges_e": {"C1": -0.89, "H2": -0.08, "C3": 0.05, "H4": 0.02, "H5": 0.02, "H6": 0.02}, "work_function_eV": {"clean": 4.95, "with_it": 4.71}, "d_band_centre_of_the_bonded_atoms_when_clean_eV": -1.48, "largest_move_of_a_slab_atom_Å": 0.21, "wavenumbers_cm-1": "555i 132 176 207 320 366 405 478 957 1000 1112 1339 1405 1414 1941 2910 2968 2982", "structure_Å": "C1 0.00 0.00 0.94; H2 -0.51 -1.56 1.59; C3 0.25 0.62 2.27; H4 1.09 0.14 2.79; H5 -0.64 0.54 2.92; H6 0.49 1.70 2.15; Si(s) -0.94 0.65 -0.57; Ni(s) 1.34 0.15 -0.50; Ni(s) -0.29 -1.69 0.13"}}, "run_times": ["a search for a fragment's poses with the learned potential PET-MAD (78 atoms): 265 s on 16 vCPUs (Intel Xeon).", "a search for a step's saddles with the learned potential PET-MAD (78 atoms): 417 s on 16 vCPUs (AMD EPYC).", "rev-vdW-DF2 search for a saddle and its ends in our DFT code, with the learned potential PET-MAD choosing the steps (78 atoms): 610 s on 16 vCPUs (AMD EPYC).", "rev-vdW-DF2 relaxation of a slab in our DFT code (72 atoms): 23 s on 16 vCPUs (AMD EPYC).", "rev-vdW-DF2 single point on a slab in our DFT code, with a search for lower electronic states, 3 runs (72 to 78 atoms): 21 to 281 s each on 16 vCPUs (AMD EPYC).", "r²SCAN+rVV10 single point on a slab in our DFT code, with a search for lower electronic states, 2 runs (72 to 78 atoms): 89 to 147 s each on 16 vCPUs (AMD EPYC).", "optB88-vdW single point on a slab in our DFT code, with a search for lower electronic states, 2 runs (72 to 78 atoms): 32 to 41 s each on 16 vCPUs (AMD EPYC).", "RPBE single point on a slab in our DFT code, with a search for lower electronic states, 2 runs (72 to 78 atoms): 26 to 51 s each on 16 vCPUs (AMD EPYC, Intel Xeon).", "searches for saddles and their ends with a learned potential, and not DFT (78 atoms): 21 s on one shared H100.", "rev-vdW-DF2 force constants of an adsorbate by finite differences in our DFT code (78 atoms): 706 s on 16 vCPUs (Intel Xeon)."]}